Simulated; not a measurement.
{"formula": "La6BiAs2P3", "space_group": "C2/m", "property": "relaxed structure and formation energy", "method": {"name": "r²SCAN+rVV10", "program": "dft"}, "notes": ["A learned potential took the relaxation's first steps, and DFT finished it. No distortion of lower symmetry was looked for, except any that an order of spins or orbitals brings, so the crystal may be unstable against one.", "The values with spin–orbit coupling rest on a further run, with no atom moved. All the others leave it out.", "The hull is built from a list of measured and predicted phases of these elements, in the same method. Most of those were relaxed by a learned potential and then loosely by DFT, which in a few left the potential's cell as it was.", "Without spin–orbit coupling, which lowers free atoms of Tl, Pb, Bi and Po, the cohesive energy is too high.", "The states at the Fermi level are averaged over about 0.1 eV.", "A label such as La1 counts that element's sites, in the structure's order.", "Our list of phases has no other structure of this formula, so none was compared."], "values": {"formation_energy_eV_per_atom": -1.709, "energy_above_hull_meV_per_atom": 30, "cohesive_energy_eV_per_atom": 5.43, "band_gap_eV": 0.0, "states_at_fermi_level_per_eV_per_atom": 0.05, "unenhanced_sommerfeld_coefficient_mJ_per_K2_per_mol_of_atoms": 0.13, "density_g_per_cm3": 6.01, "volume_Å3_per_atom": 29.61, "magnetic_order": "none", "formation_energy_with_spin_orbit_eV_per_atom": -1.712, "band_gap_with_spin_orbit_eV": 0.0, "states_at_fermi_level_with_spin_orbit_per_eV_per_atom": 0.08, "dimensions_of_bonding": 3, "is_polar": false, "nearest_neighbours_Å": {"La–P": 2.98, "La–As": 3.08, "La–Bi": 3.2}, "neighbours": {"La1": "3 P (2 at 3.07 and 1 at 3.09 Å) and 3 As (1 at 3.08 and 2 at 3.10 Å) [LaP₃As₃ octahedron]", "La2": "3 P (1 at 2.98 and 2 at 3.09 Å), 2 As at 3.12 Å and 1 Bi at 3.21 Å", "La3": "3 P (2 at 2.99 and 1 at 3.07 Å), 1 As at 3.13 Å and 2 Bi at 3.20 Å [LaP₃As, with angles of 92, 94 and 175°]", "Bi": "6 La (4 at 3.20 and 2 at 3.21 Å) [octahedron, angles 86 to 94°]", "As": "6 La at 3.08 to 3.13 Å", "P1": "6 La (4 at 2.99 and 2 at 3.09 Å)", "P2": "6 La (1 at 2.98, 3 at 3.07 and 2 at 3.09 Å)"}, "lowest_mixture_of_other_formulas": [{"formula": "LaP", "space_group": "Fm-3m", "share_of_atoms": 0.5, "formation_energy_eV_per_atom": -1.819, "structure_is_from": "the Materials Project"}, {"formula": "LaAs", "space_group": "Fm-3m", "share_of_atoms": 0.333, "formation_energy_eV_per_atom": -1.834, "structure_is_from": "the Materials Project"}, {"formula": "LaBi", "space_group": "Fm-3m", "share_of_atoms": 0.167, "formation_energy_eV_per_atom": -1.305, "structure_is_from": "the Materials Project"}], "energy_above_that_mixture_meV_per_atom": 30}, "structure": {"cell": {"a": 19.075, "b": 4.364, "c": 8.772, "beta": 103.36}, "sites": [["La", "4i", 0.1666, 0, 0.5859], ["La", "4i", 0.1732, 0, 0.0844], ["La", "4i", 0.4991, 0, 0.2671], ["Bi", "2a", 0, 0, 0], ["As", "4i", 0.3326, 0, 0.665], ["P", "2c", 0, 0, 0.5], ["P", "4i", 0.3337, 0, 0.1684]], "relaxed_in": "r²SCAN+rVV10", "before_relaxation": {"source": "a calculated one from the Alexandria database", "space_group": "C2/m", "cell": {"a": 19.114, "b": 4.366, "c": 8.795, "beta": 103.46}, "sites": [["La", "4i", 0.1665, 0, 0.5863], ["La", "4i", 0.1738, 0, 0.084], ["La", "4i", 0.4988, 0, 0.2686], ["Bi", "2a", 0, 0, 0], ["As", "4i", 0.3328, 0, 0.6655], ["P", "2c", 0, 0, 0.5], ["P", "4i", 0.3338, 0, 0.1686]]}}, "notes_on_the_results": {"notes": ["Through its 3 As and 3 P, La1 shares edges with 12 La, and corners with 6 La (La–P/As–La 177 to 180°). Through its 2 As and 3 P, La2 shares edges with 8 La, and corners with 9 La (La–P/As–La 94 to 178°). Through its 1 As and 3 P, La3 shares edges with 5 La, and corners with 10 La (La–P/As–La 94 to 180°). That count leaves out Bi.", "The formation energy is relative to double hcp La, rhombohedral Bi, grey As and black P (measured enthalpies usually start from red P or else from white P, which lies higher).", "No lower state came from starting with parallel spins.", "It has no gap, as the valence and conduction bands overlap, by at least 0.28 eV.", "With spin–orbit coupling it has no gap, as the valence and conduction bands overlap by at least 0.30 eV. Without it there is none, as they overlap by at least 0.28 eV. The two overlaps come from different k-points, so a change in them needn't all be the coupling's."], "on_the_method": {"known_error": "On compounds with a large volume per atom in our tests, it missed measured formation enthalpies by 0.06 eV per atom and volumes by 1.7% on average. Its competing phases and elements may have used any of our builds. Put on one zero, their energies agreed within 0.13 meV per atom in nine of ten, but about one magnetic run in fifty ended in another state."}}, "run_times": {"relaxation_and_ground_state": ["The learned potential PET-MAD, first guess at the structure, which DFT may not use (12 atoms): 11 s on 4 vCPUs (AMD EPYC).", "r²SCAN+rVV10 single point (12 atoms, 36 k-points, spin-polarised): 22 s on 4 vCPUs (AMD EPYC).", "r²SCAN+rVV10 single point, 4 runs (12 atoms): from 7 s (96 k-points, light settings) to 17 s (288 k-points) on 16 vCPUs (AMD EPYC), summing to 46 s.", "r²SCAN+rVV10 relaxation (12 atoms, 135 k-points, 5 steps): 20 s on 16 vCPUs (AMD EPYC).", "r²SCAN+rVV10 single point with band energies, 2 runs (12 atoms, 135 k-points): 14 s (bands at 12 k-points) and 23 s (bands at 196 k-points) on 16 vCPUs (AMD EPYC).", "r²SCAN+rVV10 single point with density of states (12 atoms, 80 k-points, 640-point k-mesh for the density of states): 19 s on 16 vCPUs (AMD EPYC).", "r²SCAN+rVV10+SOC single point with density of states (12 atoms, 80 k-points, 640-point k-mesh for the density of states): 82 s on 16 vCPUs (AMD EPYC).", "r²SCAN+rVV10+SOC single point with band energies (12 atoms, 80 k-points, bands at 11 k-points): 29 s on 16 vCPUs (AMD EPYC).", "Together these used 64 vCPU-minutes."]}}